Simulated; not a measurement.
{"formula": "La3RuIn3Ge2", "space_group": "P-62m", "property": "optical response and colour of a metal", "method": {"name": "r²SCAN", "program": "dft", "known_error": "In our tests on 21 metals, its reflectance near 633 nm missed the measured one by 4 percentage points in the median, but by 19 to 28 in copper, TiN and AuAl₂, and in an earlier test by 38 in VN."}, "notes": ["The spectrum is that of independent particles, without local fields or spin–orbit coupling. The free electrons' damping isn't calculated, but taken as 0.1 eV. The transitions between bands are smeared by 0.1 eV, and their lifetimes, which would smooth peaks and dips, are left out.", "A reflectance is a flat surface's at normal incidence, and the colour is that of its mirror reflection in daylight. They and ε are means over polarisations. The film is free-standing and has that mean ε, and the sunlight is AM1.5G. The sphere is far smaller than the wavelength, and a value for a range is a mean over photon energy.", "r²SCAN misplaces the f levels of La, so the transitions from or to them are unreliable.", "The lowest plasmon is taken as the first energy at which ε₁ rises through zero with an ε₂ under 2, or under 5 if that zero is sharp. The strongest peak of energy loss can lie far higher. Over 8 eV ε₁ often grazes zero, so the plasmon can be many eV wide, and another zero could have counted. Its energy hasn't been tested against measurement."], "values": {"unscreened_plasma_energy_of_free_electrons_eV": 2.29, "least_unscreened_plasma_energy_over_polarisations_eV": 2.16, "polarisation_of_plasmon_and_onset": "along c", "lowest_plasmon_eV": 13.07, "interband_onset_eV": null, "reflectance_percent": {"450 nm": 53, "550 nm": 50, "633 nm": 50, "650 nm": 49}, "permittivity_at_633_nm": {"ε1": 12, "ε2": 22}, "interband_ε2": {"0.5 eV": 16, "0.75 eV": 14, "1 eV": 16, "1.25 eV": 23, "1.5 eV": 20, "2 eV": 22, "3 eV": 20, "5 eV": 7.0}, "colour_CIELAB": {"L*": 77, "a*": -1, "b*": -3, "C*": 3}, "sunlight_absorbed_by_an_opaque_piece_percent": 49, "daylight_through_a_10_nm_film_percent": 19, "width_of_hyperbolic_range_eV": 0.0, "absorption_of_a_small_sphere_in_water_um2_per_um3": {"400 to 700 nm": 9.8, "700 to 1350 nm": 3.6}, "mean_interband_ε2_from_800_to_2500_nm": 18}, "structure": {"cell": {"a": 7.514, "c": 4.545}, "sites": [["La", "3f", 0.4008, 0, 0], ["Ru", "1a", 0, 0, 0], ["In", "3g", 0.7655, 0, 0.5], ["Ge", "2d", "1/3", "2/3", 0.5]], "relaxed_in": "r²SCAN", "starting_structure": "a calculated one from the Alexandria database"}, "ground_state": {"method": "r²SCAN", "program": "dft", "energy_above_hull_meV_per_atom": 6, "magnetic_order": "none"}, "notes_on_the_results": {"notes": ["The free electrons' plasma energy is 2.29 eV (2.2 across c and 2.5 along c). The plasmon is given for light polarised along c, where the crystal conducts best. That polarisation's ε₁ first rises through zero at 0.46 eV, but with an ε₂ of 11 that is too damped to count as a plasmon. The lowest zero that is sharp, or has little loss, is the plasmon at 13.07 eV.", "Up to 8 eV, the mean ε₂ of the transitions between bands has a local peak of 25 at 2.4 eV. For light polarised along c, the ε₂ of the transitions between bands is already over 1 at 0.3 eV, the lowest energy that is looked at, so no onset is given. A clear window, in which it stays under 1 just above the plasmon, is looked for only where the plasmon lies under 5 eV.", "At 633 nm, by axis, ε is 12 + 27i across c and 11 + 13i along c. Depending on the polarisation, it reflects 54% across c and 41% along c, a contrast of 13 points.", "The absorption of a small sphere of it in water has no strong, clear peak between 0.5 and 5 eV, but rises to 70 μm² per μm³ by 5 eV. The sphere's plasmon needs ε₁ near −3.5 and a small ε₂.", "From 4.98 eV to 5.28 eV, ε₁ is negative for one polarisation and positive for another, and that is the widest of several such stretches. But to count as hyperbolic it has to be larger in size than ε₂ in both, and no such range is 0.05 eV wide. Within that stretch it comes nearest at 5.12 eV, where ε is −4.2 + 6.1i across c and 1.1 + 8.2i along c."]}, "run_times": {"this_property": ["r²SCAN single point with independent-particle optics (9 atoms, 360 k-points, 163 bands, k·p interpolation between the k-points): 2.1 min on 4 vCPUs (AMD EPYC)."]}}